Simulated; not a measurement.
{"formula": "Y3RuAl3", "space_group": "C2/m", "property": "electric field gradients and quadrupole couplings", "method": {"name": "r²SCAN", "program": "dft", "known_error": "In our tests on 74 crystals, 83 quadrupole couplings of various elements lay typically 10% from the measured ones, and within 25% four times in five, though small ones can be far off."}, "notes": ["The gradients are for atoms at rest. Vzz is the tensor's principal value of largest size. A coupling is the size of eQVzz/h, for the isotope's tabulated quadrupole moment Q (Stone, IAEA, INDC(NDS)-0833, 2021). A site's number counts its element's sites in the structure's order."], "caution": "Some of these results are doubtful; see the notes after them.", "structure": {"cell": {"a": 11.237, "b": 3.895, "c": 15.177, "beta": 106.5}, "sites": [["Y", "4i", 0.0185, 0, 0.3867], ["Y", "4i", 0.1212, 0, 0.9218], ["Y", "4i", 0.2382, 0, 0.2403], ["Ru", "4i", 0.2782, 0, 0.6263], ["Al", "4i", 0.3225, 0, 0.466], ["Al", "4i", 0.4019, 0, 0.9247], ["Al", "4i", 0.4769, 0, 0.7709]], "relaxed_in": "r²SCAN", "starting_structure": "a calculated one from the Alexandria database"}, "values": {"sites": {"Y1": {"Vzz_1e21_V_per_m2": -6.38, "asymmetry": 0.91}, "Y2": {"Vzz_1e21_V_per_m2": 3.29, "asymmetry": 0.64}, "Y3": {"Vzz_1e21_V_per_m2": -2.23, "asymmetry": 0.34}, "Ru": {"Vzz_1e21_V_per_m2": -8.87, "asymmetry": 0.54, "isotope": "101Ru", "quadrupole_coupling_size_MHz": 98.6, "highest_NQR_line_MHz": 28.2}, "Al1": {"Vzz_1e21_V_per_m2": 2.2, "asymmetry": 0.03, "Vzz_axis": "along a", "isotope": "27Al", "quadrupole_coupling_size_MHz": 7.79, "highest_NQR_line_MHz": 2.34}, "Al2": {"Vzz_1e21_V_per_m2": 2.09, "asymmetry": 0.72, "Vzz_axis": "along b", "isotope": "27Al", "quadrupole_coupling_size_MHz": 7.41, "highest_NQR_line_MHz": 2.05}, "Al3": {"Vzz_1e21_V_per_m2": -2.72, "asymmetry": 0.73, "Vzz_axis": "towards a neighbouring Ru", "isotope": "27Al", "quadrupole_coupling_size_MHz": 9.64, "highest_NQR_line_MHz": 2.67}}}, "ground_state": {"method": "r²SCAN", "program": "dft", "energy_above_hull_meV_per_atom": 71, "magnetic_order": "none"}, "notes_on_the_results": {"notes": ["By Löwdin's projections, Al1's p orbital along the axis of Vzz holds 0.72 electrons, and the two across it 0.76 each on average; Al2's p orbital along the axis of Vzz holds 0.78 electrons, and the two across it 0.85 each on average; Al3's p orbital along the axis of Vzz holds 0.92 electrons, and the two across it 0.79 each on average. These counts move charge from anions to cations, so they compare only between sites with like neighbours, and to about 0.03 electron. In our tests an imbalance of under 0.2 electron followed the gradient poorly.", "At Y1, Y2, Y3 and Ru, a coarser mesh of k-points may change the gradient by up to a quarter, or by 0.04 × 10²¹ V/m² where it is small.", "Where the asymmetry is near 1, Vzz's sign and axis say little."]}, "run_times": {"this_property": ["r²SCAN single point with electric field gradients, 2 runs (14 atoms): 12 s (324 k-points) and 23 s (720 k-points) on 16 vCPUs (AMD EPYC).", "r²SCAN single point (14 atoms, 324 k-points): 18 s on 16 vCPUs (AMD EPYC).", "Together these used 14 vCPU-minutes."]}}